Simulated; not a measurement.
{"formula": "Rb3Tl3As2", "space_group": "Cmcm", "property": "relaxed structure and formation energy", "method": {"name": "r²SCAN+rVV10", "program": "dft"}, "notes": ["A learned potential took the relaxation's first steps, and DFT finished it. No distortion of lower symmetry was looked for, except any that an order of spins or orbitals brings, so the crystal may be unstable against one.", "The values with spin–orbit coupling rest on a further run, with no atom moved. All the others leave it out.", "The hull is built from a list of measured and predicted phases of these elements, in the same method. Most of those were relaxed by a learned potential and then loosely by DFT, which in a few left the potential's cell as it was.", "Without spin–orbit coupling, which lowers free atoms of Tl, Pb, Bi and Po, the cohesive energy is too high.", "The states at the Fermi level are averaged over about 0.1 eV.", "A label such as Rb1 counts that element's sites, in the structure's order.", "The formation energy is relative to bcc Rb, hcp Tl and grey As.", "Our list of phases has no other structure of this formula, so none was compared."], "values": {"formation_energy_eV_per_atom": -0.358, "energy_above_hull_meV_per_atom": 0, "cohesive_energy_eV_per_atom": 2.32, "band_gap_eV": 0.0, "states_at_fermi_level_per_eV_per_atom": 0.25, "unenhanced_sommerfeld_coefficient_mJ_per_K2_per_mol_of_atoms": 0.59, "density_g_per_cm3": 6.21, "volume_Å3_per_atom": 34.07, "magnetic_order": "none", "formation_energy_with_spin_orbit_eV_per_atom": -0.359, "band_gap_with_spin_orbit_eV": 0.0, "states_at_fermi_level_with_spin_orbit_per_eV_per_atom": 0.31, "dimensions_of_bonding": 3, "is_polar": false, "nearest_neighbours_Å": {"Tl–As": 2.85, "Rb–As": 3.54, "Rb–Tl": 3.58}, "neighbours": {"Rb1": "4 As at 3.54 Å, 5 Tl (2 at 3.67 and 3 at 3.75 Å) and 4 Rb at 4.36 Å", "Rb2": "7 Tl at 3.58 to 4.05 Å, 3 As (2 at 3.71 and 1 at 3.82 Å) and 3 Rb (1 at 3.80 and 2 at 4.36 Å) [1 more As at 4.37 Å]", "Tl1": "2 As at 2.85 Å (107° apart) and 7 Rb (4 at 3.66 and 3 at 3.75 Å)", "Tl2": "3 As (2 at 2.98 and 1 at 3.01 Å), 6 Rb at 3.58 to 4.05 Å and 2 Tl at 3.79 Å", "As": "4 Tl (1 at 2.85, 2 at 2.98 and 1 at 3.01 Å) and 5 Rb (2 at 3.54, 2 at 3.71 and 1 at 3.82 Å)"}, "lowest_mixture_of_other_formulas": [{"formula": "Rb2TlAs", "space_group": "P2_1/m", "share_of_atoms": 0.5, "formation_energy_eV_per_atom": -0.417, "structure_is_from": "Alexandria"}, {"formula": "RbTl2As", "space_group": "P2_1/m", "share_of_atoms": 0.5, "formation_energy_eV_per_atom": -0.296, "structure_is_by_analogy": true}], "energy_above_that_mixture_meV_per_atom": -1}, "structure": {"cell": {"a": 4.829, "b": 13.243, "c": 17.05}, "sites": [["Rb", "4c", 0, 0.1411, 0.25], ["Rb", "8f", 0, 0.443, 0.1023], ["Tl", "4c", 0, 0.8583, 0.25], ["Tl", "8f", 0, 0.1495, 0.0349], ["As", "8f", 0, 0.2689, 0.6155]], "relaxed_in": "r²SCAN+rVV10", "before_relaxation": {"source": "a guess, made by putting other elements into another crystal's structure, and relaxing or resizing it with learned potentials", "space_group": "Cmcm", "cell": {"a": 4.853, "b": 13.426, "c": 17.116}, "sites": [["Rb", "4c", 0, 0.1422, 0.25], ["Rb", "8f", 0, 0.4427, 0.1022], ["Tl", "4c", 0, 0.8581, 0.25], ["Tl", "8f", 0, 0.1491, 0.0345], ["As", "8f", 0, 0.2674, 0.6148]]}}, "notes_on_the_results": {"notes": ["Through its 2 As, Tl1 shares corners with 6 Tl (Tl–As–Tl 112 to 126°). Through its 3 As, Tl2 shares edges with 2 Tl, and corners with 5 Tl (Tl–As–Tl 108 to 126°). That count leaves out Rb.", "The relaxed crystal is itself among the listed phases, one built by analogy with a form of Rb₃Tl₃Bi₂.", "No moments survive from a start with parallel spins.", "It has no gap, as the valence and conduction bands overlap, by at least 0.21 eV.", "With spin–orbit coupling it has no gap, as the valence and conduction bands overlap by at least 0.21 eV. Without it there is none, as they overlap by at least 0.21 eV. The two overlaps come from different k-points, so a change in them needn't all be the coupling's."], "on_the_method": {"known_error": "On compounds with a large volume per atom in our tests, it missed measured formation enthalpies by 0.06 eV per atom and volumes by 1.7% on average. Its competing phases and elements may have used any of our builds. Put on one zero, their energies agreed within 0.13 meV per atom in nine of ten, but about one magnetic run in fifty ended in another state."}}, "run_times": {"relaxation_and_ground_state": ["The learned potential PET-MAD, first guess at the structure, which DFT may not use (16 atoms): 16 s on 4 vCPUs (AMD EPYC).", "r²SCAN+rVV10 single point, 2 runs (16 atoms): 23 s (54 k-points, light settings) and 33 s (24 k-points, spin-polarised) on 4 vCPUs (Intel Xeon).", "r²SCAN+rVV10 single point, 2 runs (16 atoms): 9 s (54 k-points, spin-polarised, light settings) and 11 s (160 k-points) on 16 vCPUs (Intel Xeon).", "r²SCAN+rVV10 relaxation (16 atoms, 80 k-points, 7 steps): 25 s on 16 vCPUs (Intel Xeon).", "r²SCAN+rVV10 single point with band energies, 3 runs (16 atoms, 96 k-points): from 16 s (bands at 25 k-points) to 38 s (bands at 118 k-points) on 16 vCPUs (Intel Xeon), summing to 73 s.", "r²SCAN+rVV10 single point with density of states (16 atoms, 54 k-points, 432-point k-mesh for the density of states): 28 s on 16 vCPUs (Intel Xeon).", "r²SCAN+rVV10+SOC single point with density of states (16 atoms, 54 k-points, 432-point k-mesh for the density of states): 1.7 min on 16 vCPUs (Intel Xeon).", "r²SCAN+rVV10+SOC single point with band energies (16 atoms, 54 k-points, bands at 13 k-points): 55 s on 16 vCPUs (Intel Xeon).", "Together these used 86 vCPU-minutes."]}}